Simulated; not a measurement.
{"formula": "BaLa2In2S7", "space_group": "Pbam", "property": "relaxed structure and ground state", "method": {"name": "BLYP", "program": "dft", "in_general": "The crystal is relaxed with density functional theory in a plane-wave PAW code, using BLYP, a GGA functional, with spin. DFT starts from a learned potential's guess (PET-MAD or PET-OMat) where that lies near the starting structure, and from the starting structure too where the guess goes far. A few collinear magnetic orders are tried wherever a moment survives, and the relaxation keeps the starting symmetry unless such an order lowers it. All this is at 0 K, for perfectly ordered crystals, without zero-point energy, spin–orbit coupling, a Hubbard U or long-range dispersion forces."}, "values": {"volume_Å3_per_atom": 26.78, "density_g_per_cm3": 4.49, "formation_energy_eV_per_atom": -1.585, "band_gap_eV": 1.3, "least_direct_gap_eV": 1.3, "magnetic_order": "none"}, "structure": {"cell": {"a": 12.003, "b": 12.888, "c": 4.155}, "sites": [["Ba", "2a", 0, 0, 0], ["La", "4g", 0.1172, 0.3553, 0], ["In", "4h", 0.2099, 0.6211, 0.5], ["S", "2d", 0, 0.5, 0.5], ["S", "4g", 0.1401, 0.7127, 0], ["S", "4h", 0.0873, 0.1959, 0.5], ["S", "4h", 0.2152, 0.9388, 0.5]], "relaxed_in": "BLYP", "starting_structure": "a calculated one from the Open Quantum Materials Database", "before_relaxation": {"space_group": "Pbam", "cell": {"a": 11.69, "b": 12.489, "c": 4.09}, "sites": [["Ba", "2a", 0, 0, 0], ["La", "4g", 0.1188, 0.3562, 0], ["In", "4h", 0.2098, 0.622, 0.5], ["S", "2d", 0, 0.5, 0.5], ["S", "4g", 0.1402, 0.7166, 0], ["S", "4h", 0.0841, 0.1959, 0.5], ["S", "4h", 0.2139, 0.9366, 0.5]]}}, "notes_on_the_results": {"notes": ["Relaxed BaLa₂In₂S₇: space group Pbam, 24 atoms in the primitive cell, 26.78 Å³ per atom, 4.49 g/cm³", "Neighbours: Ba has 10 S (4 at 3.41, 4 at 3.43 and 2 at 4.07 Å). La has 8 S at 2.94 to 3.44 Å. In has 5 S (4 at 2.52 to 2.62 and 1 at 2.96 Å). S1 has 2 In at 2.96 Å and 4 La at 3.13 Å. S2 has 2 In at 2.53 Å (110° apart), 2 La at 3.21 and 3.44 Å and 1 Ba at 4.07 Å. S3 and S4 have 1 In at 2.52 to 2.62 Å, 2 La at 2.94 to 3.09 Å and 2 Ba at 3.41 to 3.43 Å.", "Formation energy: −1.585 eV per atom, from bcc Ba (space group Im-3m), double hcp La (space group P6_3/mmc), tetragonal In (space group I4/mmm) and orthorhombic S₈ (space group Fddd).", "Magnetism: no moments survive from a start with parallel spins.", "Band gap (BLYP): 1.30 eV, direct, at Γ."]}, "run_times": {"this_calculation": ["The learned potential PET-MAD, first guess at the structure, which DFT may not use (24 atoms): 12 s on 4 vCPUs (AMD EPYC).", "BLYP single point, 2 runs (24 atoms): 34 s (20 k-points, spin-polarised) and 37 s (81 k-points) on 4 vCPUs (Intel Xeon).", "BLYP relaxation (24 atoms, 20 k-points, 7 steps): 48 s on 4 vCPUs (Intel Xeon).", "BLYP single point with band energies (24 atoms, 20 k-points, bands at 54 k-points): 11 s on 16 vCPUs (AMD EPYC).", "BLYP single point with band energies (24 atoms, 20 k-points, bands at 4 k-points): 16 s on 4 vCPUs (Intel Xeon).", "Together these used 13 vCPU-minutes."]}}